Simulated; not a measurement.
{"formula": "Dy2Au2Sn", "space_group": "P4_2/mnm", "property": "band gap", "method": {"name": "HSE06, without phonons or spin–orbit coupling", "program": "our DFT code", "known_error": "In our tests HSE06 closed several narrow gaps, of up to 0.3 eV, and an optical one of 0.75 eV. A zero can also be false where the real crystal has a lower symmetry."}, "notes": ["The remaining notes are on the crystal's structure and ground state.", "Dy is calculated as trivalent, with its 4f electrons held in the core, so their moment and levels are left out. Its PAW file is pslibrary's, regenerated with an added f projector that was set by agreement with VASP.", "The ground state's values with spin–orbit coupling are our DFT code's without it, plus the changes that VASP finds in r²SCAN, since our DFT code can't add it with our PAW files that hold 4f electrons in the core."], "caution": "The crystal's structure or ground state is in some doubt; see the notes after the results.", "structure": {"cell": {"a": 7.846, "c": 7.503}, "sites": [["Dy", "4f", 0.1608, 0.1608, 0], ["Dy", "4g", 0.3196, 0.6804, 0], ["Au", "8j", 0.3725, 0.3725, 0.2289], ["Sn", "4d", 0, 0.5, 0.25]], "relaxed_in": "r²SCAN", "starting_structure": "a calculated one from the Materials Project"}, "values": {"band_gap_eV": 0.0}, "ground_state": {"method": "r²SCAN", "program": "our DFT code", "energy_above_hull_meV_per_atom": 40, "band_gap_eV": 0.0, "band_gap_with_spin_orbit_eV": 0.0, "magnetic_order_without_4f_moments": "none"}, "notes_on_the_results": {"notes": ["The remaining notes are on the crystal's structure and ground state.", "Learned potentials relaxed some other structures of this formula and put them higher, and DFT didn't calculate them, so one may still be lower."]}, "run_times": {"this_property": ["Our DFT code, HSE06 single point with band energies (20 atoms, 36 k-points, bands at 7 k-points): 11 min on 16 vCPUs (AMD EPYC)."]}}